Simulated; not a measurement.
{"formula": "KNaHfF6", "space_group": "P-31c", "property": "relaxed structure and formation energy", "method": {"name": "r²SCAN", "program": "dft", "known_error": "On oxides and halides in our tests, it missed measured formation enthalpies by 0.07 eV per atom and volumes by 1% on average. Its competing phases and elements may have used any of our builds. Put on one zero, their energies agreed within 0.13 meV per atom in nine of ten, but about one magnetic run in fifty ended in another state."}, "notes": ["A learned potential took the relaxation's first steps, and DFT finished it. No distortion of lower symmetry was looked for, except any that an order of spins or orbitals brings, so the crystal may be unstable against one.", "The values with spin–orbit coupling rest on a further run, with no atom moved. All the others leave it out.", "The hull is built from a list of measured and predicted phases of these elements, in the same method. Most of those were relaxed by a learned potential and then loosely by DFT, which in a few left the potential's cell as it was.", "In our tests the cohesive energies of 22 transition metals missed by 0.4 eV per atom on average, and a compound carries its elements' errors in proportion.", "The formation energy is relative to bcc K, bcc Na, hcp Hf and F₂ molecules.", "Our list of phases has no other structure of this formula, so none was compared.", "The gap of a halide in r²SCAN is typically 25 to 35% too narrow, by our tests."], "values": {"formation_energy_eV_per_atom": -3.656, "energy_above_hull_meV_per_atom": 32, "cohesive_energy_eV_per_atom": 5.16, "band_gap_eV": 8.08, "gap_is_direct": false, "least_direct_gap_eV": 8.12, "density_g_per_cm3": 3.75, "volume_Å3_per_atom": 17.44, "magnetic_order": "none", "formation_energy_with_spin_orbit_eV_per_atom": -3.654, "band_gap_with_spin_orbit_eV": 8.07, "least_direct_gap_with_spin_orbit_eV": 8.11, "dimensions_of_bonding": 3, "is_polar": false, "nearest_neighbours_Å": {"Hf–F": 2.01, "Na–F": 2.29, "K–F": 2.68}, "neighbours": {"K": "6 F at 2.68 Å [KF₆ octahedron]", "Na": "6 F at 2.29 Å [NaF₆ octahedron, angles 72 to 98°]", "Hf": "6 F at 2.01 Å [HfF₆ octahedron, angles 84 to 92°]", "F": "1 Hf at 2.01 Å, 1 Na at 2.29 Å and 1 K at 2.68 Å"}, "shortest_distances_of_other_pairs_Å": {"Na–Hf": 3.35}, "lowest_mixture_of_other_formulas": [{"formula": "Na5Hf2F13", "space_group": "C2/m", "share_of_atoms": 0.444, "formation_energy_eV_per_atom": -3.606, "structure_is_from": "the Materials Project"}, {"formula": "K2HfF6", "space_group": "C2/c", "share_of_atoms": 0.4, "formation_energy_eV_per_atom": -3.712, "structure_is_from": "the Materials Project"}, {"formula": "KHfF5", "space_group": "P-1", "share_of_atoms": 0.156, "formation_energy_eV_per_atom": -3.863, "structure_is_by_analogy": true}], "energy_above_that_mixture_meV_per_atom": 32}, "structure": {"cell": {"a": 5.802, "c": 10.767}, "sites": [["K", "2b", 0, 0, 0], ["Na", "2c", "1/3", "2/3", 0.25], ["Hf", "2d", "2/3", "1/3", 0.25], ["F", "12i", 0.0369, 0.3898, 0.6464]], "relaxed_in": "r²SCAN", "before_relaxation": {"source": "a calculated one from the Alexandria database", "space_group": "P-31c", "cell": {"a": 5.906, "c": 10.759}, "sites": [["K", "2b", 0, 0, 0], ["Na", "2c", "1/3", "2/3", 0.25], ["Hf", "2d", "2/3", "1/3", 0.25], ["F", "12i", 0.0413, 0.3931, 0.6459]]}}, "notes_on_the_results": {"notes": ["Through its 6 F, Na shares edges with 3 Hf. Through its 6 F, Hf shares edges with 3 Na. That count leaves out K.", "No moments survive from a start with parallel spins.", "The band gap is indirect, from M to Γ. The least direct gap lies at Γ."]}, "run_times": {"relaxation_and_ground_state": ["The learned potential PET-MAD, first guess at the structure, which DFT may not use (18 atoms): 24 s on 4 vCPUs (Intel Xeon).", "r²SCAN single point, 3 runs (18 atoms): from 10 s (32 k-points) to 29 s (150 k-points) on 4 vCPUs (Intel Xeon), summing to 56 s.", "r²SCAN relaxation (18 atoms, 48 k-points, 5 steps): 7 s on 16 vCPUs (AMD EPYC).", "r²SCAN single point with band energies (18 atoms, 48 k-points, bands at 39 k-points): 16 s on 16 vCPUs (Intel Xeon).", "r²SCAN single point with band energies (18 atoms, 48 k-points, bands at 33 k-points): 24 s on 4 vCPUs (Intel Xeon).", "r²SCAN+SOC single point with band energies (18 atoms, 32 k-points, bands at 9 k-points): 14 s on 16 vCPUs (Intel Xeon).", "Together these used 17 vCPU-minutes."]}}